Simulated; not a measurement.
{"formula": "Ca2P2S6", "space_group": "R-3", "property": "band gap under pressure", "method": {"name": "r²SCAN+rVV10, from cells of slightly less and more volume with the shape and atoms relaxed, at 0 K", "program": "dft", "known_error": "In our tests of r²SCAN on nine mostly stiff crystals without moments, the gap's dE/d ln V was on average 1.0 eV from the measured one and its dE/dP 7 meV per GPa, though a soft crystal's error per GPa can be many times that."}, "notes": ["Its molecules, chains or layers are only weakly bound to one another, so the modulus, and any slope per GPa, is rough.", "The remaining notes are on the crystal's structure and ground state.", "The gap in r²SCAN+rVV10 is typically 20 to 30% too narrow, by our tests."], "caution": "Some of these results are doubtful; see the notes after them.", "structure": {"cell": {"a": 6.496, "c": 19.384}, "sites": [["Ca", "6c", 0, 0, 0.1831], ["P", "6c", 0, 0, 0.443], ["S", "18f", 0.0431, 0.32, 0.5861]], "relaxed_in": "r²SCAN+rVV10", "starting_structure": "a calculated one from the Open Quantum Materials Database"}, "values": {"gap_slope_with_pressure_meV_per_GPa": -51.9, "gap_slope_with_log_volume_eV": 1.05, "least_direct_gap_slope_with_log_volume_eV": 0.52, "hydrostatic_bulk_modulus_GPa": 20.3}, "ground_state": {"method": "r²SCAN+rVV10", "program": "dft", "energy_above_hull_meV_per_atom": 74, "band_gap_eV": 3.05, "magnetic_order": "none"}, "notes_on_the_results": {"notes": ["With 2% less and more volume (steps of 0.02 in ln V), and the shape and atoms relaxed, the pressure changes by +0.45 and −0.36 GPa, which is a bulk modulus of 20.3 GPa. Each 1% of volume changes a by 0.15% and c by 0.71%.", "The r²SCAN+rVV10 gap changes by −23 meV when squeezed and by +19 meV when stretched, so dE/d ln V is 1.05 eV and dE/dP is −51.9 meV per GPa.", "The least direct gap changes by −13 meV when squeezed and by +8 meV when stretched, so its dE/d ln V is 0.52 eV and its dE/dP is −25.6 meV per GPa. The two sides differ, so that slope is rough.", "A slope of under 1 eV in the volume is within the method's error, so even its sign is unsure.", "The remaining notes are on the crystal's structure and ground state.", "The crystal lies 74 meV per atom above another structure of this formula, one from the Materials Project in space group P2_1/c."]}, "run_times": {"this_property": ["r²SCAN+rVV10 relaxation in a fixed cell, 5 runs (10 atoms, 196 k-points): from 5 s (1 step) to 11 s (5 steps) on 16 vCPUs, summing to 42 s.", "r²SCAN+rVV10 single point with band energies, 3 runs (10 atoms, 50 k-points, bands at 42 k-points): 10 to 17 s each on 4 vCPUs (Intel Xeon), summing to 38 s.", "Together these used 14 vCPU-minutes."]}}